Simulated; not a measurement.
{"formula": "K3TbSi2O7", "space_group": "P6_3/mcm", "property": "relaxed structure and formation energy", "method": {"name": "r²SCAN", "program": "our DFT code", "known_error": "On compounds of trivalent lanthanides with 4f in the core in our tests, it missed measured volumes by 1.5% and five formation enthalpies by 0.1 eV per atom on average. Its competing phases and elements may have used any of our builds. Put on one zero, their energies agreed within 0.13 meV per atom in nine of ten, but about one magnetic run in fifty ended in another state."}, "notes": ["A learned potential took the relaxation's first steps, and DFT finished it. No distortion of lower symmetry was looked for, except any that an order of spins or orbitals brings, so the crystal may be unstable against one.", "The hull is built from a list of measured and predicted phases of these elements, in the same method. Most of those were relaxed by a learned potential and then loosely by DFT, which in a few left the potential's cell as it was.", "A label such as K1 counts that element's sites, in the structure's order.", "The formation energy is relative to bcc K, hcp Tb (taken without spin, though weak 5d moments would lower that metal by about 20 meV per atom in r²SCAN with 4f frozen), diamond Si and O₂ molecules.", "Tb is calculated as trivalent, with its 4f electrons held in the core, so their moment and levels are left out. Its PAW file is pslibrary's, regenerated with an added f projector that was set by agreement with VASP.", "Holding 4f in the core leaves false steps in formation energy from one lanthanide to the next. In our tests against measurement, and relative to La₂O₃, the sesquioxides in plain r²SCAN are bound too weakly by 0.4 eV for each Pr, 0.25 for Nd and 0.1 for Sm, and too strongly by up to 0.1 for Tb to Er and 0.2 for Tm. Gd's and Lu's, with 4f in the valence, are 0.15 and 0.2 too weak on that scale. The steps are smaller in alloys. The energy above the hull mostly cancels these steps. A frozen 4f shell overstates the lanthanides' contraction. In our r²SCAN tests against measured cells, insulators' volumes were typically 2% too large with Pr or Nd and 1 to 2% too small with Dy to Tm, against 0.5% too large with Y, La or Lu. Tb's filled 4f level can really lie above the anions' bands, and narrow the gap greatly. Tb₂O₃'s measured optical gap is 3.8 eV (quoted by Gillen et al., arXiv:1208.0503), while in our test HSE06 gave 5.1 with Tb's 4f shell frozen.", "The gap in r²SCAN is usually too narrow, unless a real 4f level lies inside it."], "caution": "Some of these results are doubtful; see the notes after them.", "structure": {"cell": {"a": 9.889, "c": 14.387}, "sites": [["K", "2b", 0, 0, 0], ["K", "4c", "1/3", "2/3", 0.25], ["K", "12k", 0.3316, 0, 0.0899], ["Tb", "2a", 0, 0, 0.25], ["Tb", "4d", "1/3", "2/3", 0], ["Si", "12k", 0.3414, 0, 0.643], ["O", "6g", 0.5934, 0, 0.25], ["O", "12k", 0.1776, 0, 0.6471], ["O", "24l", 0.1549, 0.4767, 0.5922]], "relaxed_in": "r²SCAN", "before_relaxation": {"source": "a measured one from the Crystallography Open Database", "space_group": "P6_3/mcm", "cell": {"a": 9.887, "c": 14.386}, "sites": [["K", "2b", 0, 0, 0], ["K", "4c", "1/3", "2/3", 0.25], ["K", "12k", 0.3313, 0, 0.0913], ["Tb", "2a", 0, 0, 0.25], ["Tb", "4d", "1/3", "2/3", 0], ["Si", "12k", 0.3417, 0, 0.6432], ["O", "6g", 0.5944, 0, 0.25], ["O", "12k", 0.1777, 0, 0.6464], ["O", "24l", 0.1546, 0.4761, 0.5926]]}}, "values": {"formation_energy_eV_per_atom": -2.944, "energy_above_hull_meV_per_atom": 0, "band_gap_eV": 4.26, "gap_is_direct": true, "least_direct_gap_eV": 4.26, "density_g_per_cm3": 3.63, "volume_Å3_per_atom": 15.62, "magnetic_order_without_4f_moments": "none", "dimensions_of_bonding": 3, "is_polar": false, "nearest_neighbours_Å": {"Si–O": 1.62, "Tb–O": 2.26, "K–O": 2.75}, "neighbours": {"K1": "6 O at 2.75 Å", "K2": "9 O (6 at 2.91 and 3 at 3.00 Å)", "K3": "9 O (8 at 2.76 to 3.01 and 1 at 3.46 Å) and 4 Si (1 at 3.32, 1 at 3.35 and 2 at 3.42 Å) [1 more O at 3.74 Å]", "Tb1": "6 O at 2.30 Å [TbO₆ trigonal prism]", "Tb2": "6 O at 2.26 Å [TbO₆ octahedron, angles 88 to 95°]", "Si": "4 O (3 at 1.62 and 1 at 1.67 Å) [SiO₄ tetrahedron]", "O1": "2 Si at 1.67 Å (135° apart) and 4 K (2 at 3.00 and 2 at 3.46 Å)", "O2": "1 Si at 1.62 Å, 1 Tb at 2.30 Å and 3 K (1 at 2.75 and 2 at 2.96 Å)", "O3": "1 Si at 1.62 Å, 1 Tb at 2.26 Å and 4 K at 2.76 to 3.01 Å"}, "shortest_distances_of_other_pairs_Å": {"Si–Si": 3.08, "K–K": 3.53, "K–Tb": 3.55, "Tb–Si": 3.71}, "lowest_mixture_of_other_formulas": [{"formula": "K2SiO3", "space_group": "Cmce", "share_of_atoms": 0.692, "formation_energy_eV_per_atom": -2.538, "structure_is_by_analogy": true}, {"formula": "Tb2SiO5", "space_group": "C2/c", "share_of_atoms": 0.308, "formation_energy_eV_per_atom": -3.664, "structure_is_by_analogy": true}], "energy_above_that_mixture_meV_per_atom": -60}, "measured": ["Measured at an unlisted temperature: a = 9.887 Å and c = 14.386 Å (Vidican et al., Journal of Solid State Chemistry 170, 203, 2003; COD 1536009). The relaxed volume is 0.1% larger. In the measured cell, the relaxed fractional coordinates put every atom within 0.02 Å of its measured place.", "Measured: volume 15.61 Å³/atom (diffraction)."], "notes_on_the_results": {"notes": ["Through its 6 O, each Tb shares corners with 6 Si. Through its 4 O, Si shares corners with 3 Tb and 1 Si (Si–O–Si 135°). That count leaves out K.", "The K₂SiO₃ in the mixture lies 5 meV per atom below a measured form, which is in space group P2_1/c (COD 1530995).", "Learned potentials relaxed some other structures of this formula and put them higher, and DFT didn't calculate them, so one may still be lower. The nearest is in space group P6_3/mmc, and is estimated to lie about 5 meV per atom higher.", "The relaxed crystal is itself among the listed phases, one from the Materials Project, and the Materials Project or the COD lists a sample in its space group.", "No moments survive from a start with parallel spins.", "The band gap is direct, at Γ."]}, "run_times": {"relaxation_and_ground_state": ["The learned potential PET-OMat, first guess at the structure, which DFT may not use (78 atoms): 13 s on 4 vCPUs (AMD EPYC).", "Our DFT code, r²SCAN single point, 2 runs (78 atoms): 34 s (48 k-points) and 44 s (18 k-points, spin-polarised) on 16 vCPUs (Intel Xeon).", "Our DFT code, r²SCAN relaxation (78 atoms, 18 k-points, 5 steps): 47 s on 16 vCPUs (Intel Xeon).", "Our DFT code, r²SCAN single point with band energies, 2 runs (78 atoms, 18 k-points): 27 s (bands at 3 k-points) and 1.8 min (bands at 34 k-points) on 16 vCPUs (Intel Xeon).", "Together these used 70 vCPU-minutes."]}}